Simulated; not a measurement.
{"formula": "MoTeO6", "space_group": "R-3", "property": "point defect", "of": {"defect": "O vacancy"}, "method": {"name": "HSE06 supercell at one k-point, with the atoms held where r²SCAN left them after a search in PBEsol, and corrected for its size", "program": "VASP 6.6.1, with our DFT code for the band gap and the permittivities, and pydefect 0.10.1 for the correction", "known_error": "Seven anion vacancies' levels were 0.5 eV from measured ones on average."}, "notes": ["Charges from +2 to 0 were calculated, in a supercell of 64 atoms whose images lie 10.1 Å apart. There, at one mean-value k-point, away from Γ, VASP relaxed seven defect structures with PBEsol, and then, with r²SCAN, the best at each charge that the defect held. A relaxation stops, often at its first step in the second functional, once it is predicted to gain under 4 meV more in the first or 8 meV in the second, and that gain is counted. One that runs out of steps may have up to 50 meV left. The size correction (after Kumagai and Oba) uses a static permittivity of 50 to 61 by axis.", "VASP then ran HSE06 on three of the defect's structures and on the perfect cell, with the atoms held. Those are the states that were stable in r²SCAN or might become so, and the hybrid hasn't tested any other charge. The valence-band top is the perfect cell's highest level, moved by r²SCAN's step from its k-point to the true top, and the gap of 2.9 eV is HSE06's by our DFT code. These values leave out spin–orbit coupling, which hardly changes the ground state's gap.", "In such a compound of Mo, HSE06's gap may be too wide as well as too narrow, and the levels' depths err with it.", "The remaining notes are on the crystal's structure and ground state.", "The gap in r²SCAN is typically 20 to 30% too narrow, by our tests."], "caution": "Some of these results are doubtful; see the notes after them.", "structure": {"cell": {"a": 5.05, "c": 13.12}, "sites": [["Mo", "3a", 0, 0, 0], ["Te", "3b", 0, 0, 0.5], ["O", "18f", -0.0002, 0.3927, 0.2506]], "relaxed_in": "r²SCAN", "starting_structure": "a calculated one from the Alexandria database"}, "values": {"host_band_gap_eV": 2.87, "stable_charges": [2, 0], "further_charges_may_be_stable": true, "transition_levels": [{"charges": "+2/0", "above_valence_band_eV": 1.71, "below_conduction_band_eV": 1.16}]}, "ground_state": {"method": "r²SCAN", "program": "our DFT code", "energy_above_hull_meV_per_atom": 56, "magnetic_order": "none"}, "notes_on_the_results": {"notes": ["As the Fermi level rises through the gap, the defect's charge goes from +2 to 0. (+2/0) lies 1.71 eV above the valence-band top and 1.16 eV below the conduction-band bottom. It takes more than one electron at once (negative U), and there the charge +1 lies 0.46 eV higher. No negative state was found to be stable in the gap.", "Counting from the valence-band top, the study from r²SCAN's energies, in the same gap, has (+2/0) at 1.81 eV.", "At a charge of +2, its nearest Mo (at first 1.90 Å away) moves about 0.3 Å outwards, and its nearest Te (at first 1.91 Å away) moves about 0.25 Å outwards. At a charge of 0, its nearest Mo (at first 1.90 Å away) moves about 0.3 Å outwards, and its nearest Te (at first 1.91 Å away) moves about 0.2 Å inwards.", "At a charge of +2, HSE06 leaves a force of 0.7 eV/Å, net of any in the perfect cell, on an atom, so that state might gain up to some tenths of an eV by relaxing.", "No run was made at a negative charge, since the search stops where PBEsol shows no level of the defect's own for more electrons, so such a state isn't ruled out."]}, "run_times": {"this_property": ["Our DFT code, r²SCAN single point (8 atoms, 98 k-points): 6 s on 4 vCPUs (Intel Xeon).", "Our DFT code, HSE06 single point with band energies (8 atoms, 98 k-points, bands at 3 k-points): 28 s on 16 vCPUs (Intel Xeon).", "Our DFT code, r²SCAN single point with band energies (8 atoms, 6×6×6 k-mesh, bands at 4 k-points): 7 s on 4 vCPUs (Intel Xeon).", "Our DFT code, r²SCAN DFPT Γ-point phonons, permittivity and Born charges with their ground state (8 atoms, 162 k-points, further k-points of its own for the field's response): 69 s on 16 vCPUs (Intel Xeon).", "pydefect, finite-size charge corrections, 9 runs: 2 to 3 s each on 4 vCPUs, summing to 20 s.", "Its runs, timed or not, include those on the perfect crystal, and the semilocal search for the defect's structures."]}}